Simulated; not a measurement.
{"formula": "NbSeS", "space_group": "P6_3mc", "property": "relaxed structure and formation energy", "method": {"name": "r²SCAN+rVV10", "program": "dft", "known_error": "On layered crystals in our tests, it missed measured formation enthalpies by 0.08 eV per atom and volumes by 1.9% on average. Its competing phases and elements may have used any of our builds. Put on one zero, their energies agreed within 0.13 meV per atom in nine of ten, but about one magnetic run in fifty ended in another state."}, "notes": ["A learned potential took the relaxation's first steps, and DFT finished it. No distortion of lower symmetry was looked for, except any that an order of spins or orbitals brings, so the crystal may be unstable against one.", "The hull is built from a list of measured and predicted phases of these elements, in the same method. Most of those were relaxed by a learned potential and then loosely by DFT, which in a few left the potential's cell as it was.", "In our tests the cohesive energies of 22 transition metals missed by 0.4 eV per atom on average, and a compound carries its elements' errors in proportion.", "The formation energy is relative to bcc Nb, trigonal Se and orthorhombic S₈.", "Its gap is called direct or indirect in the zone of the magnetic cell, which is 4 times as large as the crystal's primitive cell and folds its bands.", "r²SCAN+rVV10 can choose the wrong magnetic order, or give one to a crystal that really has none."], "caution": "Some of these results are doubtful; see the notes after them.", "values": {"formation_energy_eV_per_atom": -1.117, "energy_above_hull_meV_per_atom": 10, "cohesive_energy_eV_per_atom": 5.3, "band_gap_eV": 0.21, "gap_is_direct": false, "least_direct_gap_eV": 0.29, "density_g_per_cm3": 5.41, "volume_Å3_per_atom": 20.88, "magnetic_order": "antiferromagnetic", "kind_of_order_is_decided_in_this_method": true, "net_moment_μB_per_formula_unit": 0.0, "dimensions_of_bonding": 2, "is_polar": true, "nearest_neighbours_Å": {"Nb–S": 2.48, "Nb–Se": 2.61}, "neighbours": {"Nb": "3 S at 2.48 Å, 3 Se at 2.61 Å and 6 Nb at 3.40 Å [NbS₃Se₃ trigonal prism]", "Se": "3 Nb at 2.61 Å", "S": "3 Nb at 2.48 Å"}, "lowest_mixture_of_other_formulas": [{"formula": "Nb3S5", "space_group": "P1", "share_of_atoms": 0.533, "formation_energy_eV_per_atom": -1.335, "structure_is_from": "the Materials Project"}, {"formula": "NbSe3", "space_group": "P2_1/m", "share_of_atoms": 0.267, "formation_energy_eV_per_atom": -0.801, "structure_is_from": "the Materials Project"}, {"formula": "NbSe2", "space_group": "P6_3/mmc", "share_of_atoms": 0.2, "formation_energy_eV_per_atom": -1.009, "structure_is_from": "the Materials Project"}], "energy_above_that_mixture_meV_per_atom": 10}, "structure": {"cell": {"a": 3.404, "c": 12.483}, "sites": [["Nb", "2a", 0, 0, 0], ["Se", "2b", "1/3", "2/3", 0.1375], ["S", "2b", "1/3", "2/3", 0.8793]], "relaxed_in": "r²SCAN+rVV10", "before_relaxation": {"source": "a calculated one from the Open Quantum Materials Database", "space_group": "P6_3mc", "cell": {"a": 3.412, "c": 12.576}, "sites": [["Nb", "2a", 0, 0, 0], ["Se", "2b", "1/3", "2/3", 0.1384], ["S", "2b", "1/3", "2/3", 0.8795]]}}, "notes_on_the_results": {"notes": ["Through its 3 Se and 3 S, Nb shares edges with 6 Nb.", "The strongest bonds, judged by their lengths, form layers, and the shortest contact between those is Se–S at 3.60 Å.", "Another structure of this formula, one from the Materials Project in space group P-3m1, lies 2 meV per atom above the crystal, which counts as a tie, and has nearly the same volume.", "In its magnetic order, a distortion shifts atoms by up to 0.02 Å, which is averaged out in the structure that is given.", "Calculated moments can open a gap as narrow as this crystal's in one that is really a metal, as r²SCAN's do in TaSe₂, though a real gap may also be wider."]}, "run_times": {"relaxation_and_ground_state": ["The learned potential PET-MAD, first guess at the structure, which DFT may not use (6 atoms): 11 s on 4 vCPUs (AMD EPYC).", "r²SCAN+rVV10 single point, 6 runs (6 atoms): from 7 s (300 k-points, light settings) to 20 s (400 k-points, spin-polarised, light settings) on 4 vCPUs (Intel Xeon), summing to 84 s.", "r²SCAN+rVV10 single point, 8 runs (spin-polarised, light settings): from 7 s (12 atoms, 150 k-points) to 62 s (24 atoms, 108 k-points) on 16 vCPUs, summing to 3.2 min.", "r²SCAN+rVV10 relaxation, 5 runs (spin-polarised): from 11 s (6 atoms, 363 k-points, 7 steps) to 54 s (24 atoms, 256 k-points, 2 steps) on 16 vCPUs (AMD EPYC), summing to 2.2 min.", "r²SCAN+rVV10 single point with band energies, 3 runs (24 atoms, 256 k-points, spin-polarised): from 58 s (bands at 7 k-points) to 2.4 min (bands at 37 k-points) on 16 vCPUs, summing to 5.1 min.", "Together these used 2.9 vCPU-hours."]}}